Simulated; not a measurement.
{"formula": "Ti2IrZn", "space_group": "P4/mmm", "property": "Mössbauer parameters", "of": {"nucleus": "193Ir"}, "method": {"name": "r²SCAN", "program": "dft", "known_error": "These runs use's own PAW data, which differ from the ground state's."}, "notes": ["Spin–orbit coupling is left out, which can move the gradients at and beside Ir. In our tests it moved some heavy elements' by next to nothing, and Bi's in Bi₂Se₃ by over half."], "structure": {"cell": {"a": 4.312, "c": 3.226}, "sites": [["Ti", "2e", 0, 0.5, 0.5], ["Ir", "1a", 0, 0, 0], ["Zn", "1c", 0.5, 0.5, 0]], "relaxed_in": "r²SCAN", "starting_structure": "a calculated one from the Alexandria database"}, "values": {"sites": {"Ir": {"isomer_shift_mm_per_s": 1.9, "quadrupole_splitting_mm_per_s": 2.46, "Vzz_1e21_V_per_m2": 16.0, "asymmetry": 0, "Vzz_axis": "along c"}}}, "ground_state": {"method": "r²SCAN", "program": "dft", "energy_above_hull_meV_per_atom": 57, "magnetic_order": "none"}, "notes_on_the_results": {"notes": ["The parameters are for atoms at rest. Velocities are for the γ ray of 73 keV. The splitting has the sign of eQVzz, for the ground level's tabulated quadrupole moment Q of +751 mb (Stone, IAEA, INDC(NDS)-0833, 2021).", "By Löwdin's projections in the DFT code, Ir's d orbitals hold 8.03 electrons, and dxy + dx²−y² − (dxz + dyz)/2 − dz² is −0.03, with z along the axis of Vzz. These counts move charge from anions to cations, so they compare only between sites with like neighbours, and to about 0.03 electron. A positive imbalance makes Vzz more positive, but uneven p orbitals, which aren't counted, often outweigh it.", "The isomer shift is against Ir metal, from the density at the nucleus by a straight line that is fitted to the measured shifts of 7 sites. So few sites make the known error itself unsure, and five of them are complex ions, which we calculated in salts of our own choice."]}, "run_times": {"this_property": ["r²SCAN single point with electric field gradients (4 atoms, 16,224 k-points): 37 s on 4 vCPUs (Intel Xeon).", "r²SCAN single point with electric field gradients on a coarser k-mesh as a check (4 atoms, 6,656 k-points): 65 s on 4 vCPUs (Intel Xeon).", "r²SCAN single point (4 atoms, 3,388 k-points): 22 s on 4 vCPUs (AMD EPYC).", "Together these used 8.3 vCPU-minutes."]}}